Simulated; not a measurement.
{"formula": "PbPa2O7", "space_group": "R-3m", "property": "band gap", "method": {"name": "HSE06, without phonons or spin–orbit coupling, but for the values that name the coupling", "program": "dft", "known_error": "In our three tests on gaps that end in an empty f level, HSE06 without spin–orbit coupling lay 0 to 1.1 eV above the measured optical gap."}, "notes": ["HSE06's band edges were sought on its k-mesh, at points where the ground state's bands lie at or near their edges, and where its own levels pointed to a narrower gap. So a place that symmetry doesn't fix is usually taken from those bands, and is only rough.", "The change that spin–orbit coupling makes to the gap is from HSE06 made self-consistent with it.", "Coordinates of k are in the reciprocal axes of the conventional cell.", "The remaining notes are on the crystal's structure and ground state.", "Few compounds of Pa have been made, so a missing competing phase is likelier than usual."], "structure": {"cell": {"a": 3.829, "c": 31.491}, "sites": [["Pb", "3a", 0, 0, 0], ["Pa", "6c", 0, 0, 0.4336], ["O", "3b", 0, 0, 0.5], ["O", "6c", 0, 0, 0.0732], ["O", "6c", 0, 0, 0.2203], ["O", "6c", 0, 0, 0.3572]], "relaxed_in": "r²SCAN", "starting_structure": "a calculated one from the Alexandria database"}, "values": {"band_gap_eV": 1.87, "gap_type": "indirect", "valence_top_at": "near k = (0.32, 0, 1.03)", "conduction_bottom_at": "zone-boundary point k = (0, 0, 1.5)", "least_direct_gap_eV": 2.47, "least_direct_gap_at": "near k = (0, 0.17, 1.33)", "band_gap_with_spin_orbit_eV": 1.85, "least_direct_gap_with_spin_orbit_eV": 2.41}, "ground_state": {"method": "r²SCAN", "program": "dft", "energy_above_hull_meV_per_atom": 72, "band_gap_eV": 1.14, "band_gap_with_spin_orbit_eV": 1.11, "magnetic_order": "none"}, "run_times": {"this_property": ["HSE06 single point with band energies, 2 runs (10 atoms): 29 s (49 k-points, bands at 3 k-points) and 63 s (98 k-points, bands at 4 k-points) on 16 vCPUs (Intel Xeon).", "HSE06+SOC single point with band energies (10 atoms, 49 k-points, bands at 3 k-points): 2.6 min on 16 vCPUs (Intel Xeon).", "Together these used 67 vCPU-minutes."]}}